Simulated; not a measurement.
{"formula": "Co2ZrSn", "space_group": "Fm-3m", "property": "vacancy", "of": {"defect": "Zr vacancy", "ends_as": "Co on Zr's site beside a vacancy of Co", "charge": 0}, "method": {"name": "r²SCAN supercell, relaxed in a fixed cell", "program": "dft", "known_error": "In 25 pure metals the vacancy's energy was 0.3 eV from the measured one on average and up to 1.1 eV off; no alloy or metallic compound was checked, and of magnetic compounds only two oxides, whose O vacancies were 0.3 and 0.9 eV too high."}, "notes": ["It is in a ferromagnetic supercell of 64 atoms that repeats every 10.8 Å.", "In the compound the chemical potential of Zr is at most its element's, and wherever it is lower, the vacancy costs less by as much.", "The values leave out spin–orbit coupling.", "The remaining notes are on the crystal's structure and ground state.", "r²SCAN can give a metal moments that are too large, or that the real one lacks, and can choose the wrong order."], "structure": {"cell": {"a": 6.261}, "sites": [["Co", "8c", 0.25, 0.25, 0.25], ["Zr", "4a", 0, 0, 0], ["Sn", "4b", 0.5, 0.5, 0.5]], "relaxed_in": "r²SCAN", "starting_structure": "a measured one from the Crystallography Open Database"}, "values": {"formation_energy_with_its_atom_put_in_its_element_eV": 3.32, "the_same_with_no_atom_moved_eV": 4.81, "element_as": "ω-Zr (space group P6/mmm, lower in r²SCAN than its usual form)", "change_of_net_moment_muB": 2.3}, "ground_state": {"method": "r²SCAN", "program": "dft", "energy_above_hull_meV_per_atom": 0, "magnetic_order": "ferromagnetic"}, "notes_on_the_results": {"notes": ["Relaxing moves the nearest atoms: 8 Co by 0.15 to 2.68 Å inwards; 6 Sn by 0.01 Å outwards on average. One Co atom moves into the empty site and leaves its own, so the defect is an antisite beside a vacancy of Co. The distances that shorten by 0.4 Å or more, to under 3.6 Å, are 3 Co–Co from 3.13 to 2.55 Å, 3 Co–Co from 4.43 to 2.58 Å, 1 Co–Co from 5.42 to 2.60 Å and 3 Co–Sn from 5.19 to 3.17 Å.", "A learned potential (PET-OMat) gave DFT its first guess. It also pushed the atoms around this vacancy to look for other minima, and the lowest that it reached in that way led DFT to the form that counts. Such a search can miss a still lower one. Also relaxed: the same site from its first guess, 1.21 eV higher (its largest move is Sn's 0.11 Å). That comparison is only on the relaxation's coarser k-points."]}, "run_times": {"this_property": ["The learned potential PET-OMat, relaxations of a supercell with a vacancy (63 atoms, 1 defect position): 27 s on 16 vCPUs (Intel Xeon).", "r²SCAN relaxation in a fixed cell, 3 runs (3×3×3 k-mesh, spin-polarised): from 33 s (63 atoms, 4 steps) to 1.8 min (63 atoms, 5 steps) on 16 vCPUs (AMD EPYC), summing to 4.1 min.", "r²SCAN single point, 2 runs (4 atoms, spin-polarised): 8 s (432 k-points) and 12 s (3,456 k-points) on 4 vCPUs (AMD EPYC).", "r²SCAN single point, 2 runs (63 atoms, spin-polarised): 86 s (3×3×3 k-mesh) and 4.2 min (6×6×6 k-mesh) on 16 vCPUs (AMD EPYC).", "Together these used 2.7 vCPU-hours.", "Its runs, timed or not, include those on the perfect crystal, but not any shared ones behind its element's energy."]}}